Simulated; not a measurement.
{"formula": "BaGa4Se7", "space_group": "Pc", "property": "surface energy and band edges", "of": {"face": "(0 0 1)", "terminations": ["Ga, with BaSe2 at 0.54 Å beneath it as cut", "Se, with 2 Se at 0.21 Å beneath it as cut"]}, "method": {"name": "r²SCAN+rVV10 on a slab", "program": "dft"}, "notes": ["The cut breaks 4.0 Ba–Se (3.50 to 3.86 Å) and 2.0 Ga–Se (2.48 Å) bonds per nm², besides 2.0 Ba–Se (4.06 Å) contacts, for the two new faces together.", "The slab's two sides differ, so its energy and stress are their means, and any pair of numbers is in the order of the terminations.", "The slab is bare and stoichiometric. A learned potential (PET-OMat) chose its cut.", "The remaining notes are on the crystal's structure and ground state.", "The gap in r²SCAN+rVV10 is typically 20 to 30% too narrow, by our tests."], "caution": "Some of these results are doubtful; see the notes after them.", "structure": {"cell": {"a": 7.648, "b": 6.523, "c": 14.711, "beta": 121.09}, "sites": [["Ba", "2a", 0, 0.1457, 0], ["Ga", "2a", 0.0737, 0.3431, 0.3194], ["Ga", "2a", 0.3287, 0.1359, 0.8219], ["Ga", "2a", 0.558, 0.3351, 0.3059], ["Ga", "2a", 0.5669, 0.4896, 0.0471], ["Se", "2a", 0.2387, 0.3928, 0.5048], ["Se", "2a", 0.2366, 0.481, 0.7373], ["Se", "2a", 0.4673, 0.0097, 0.2231], ["Se", "2a", 0.5622, 0.1339, 0.0082], ["Se", "2a", 0.7492, 0.4696, 0.7429], ["Se", "2a", 0.7826, 0.3514, 0.4929], ["Se", "2a", 0.9968, 0.0041, 0.7672]], "relaxed_in": "r²SCAN+rVV10", "starting_structure": "a measured one from the Crystallography Open Database", "slab": {"atoms": 48, "thickness_A": 25.2, "surface_cell": {"a": 6.52, "b": 7.65, "gamma": 90.0}}}, "values": {"mean_surface_energy_J_per_m2": null, "ionisation_energy_eV": null, "electron_affinity_eV": null}, "ground_state": {"method": "r²SCAN+rVV10", "program": "dft", "energy_above_hull_meV_per_atom": 2, "magnetic_order": "none"}, "notes_on_the_results": {"notes": ["As cut, the slab has an electric field inside, from a polar cut or from charge that passes between its sides, and it wasn't relaxed. Another termination of this face needn't have one. Such a field tilts a slab's levels, and makes its energy depend on its thickness. So its figures are unreliable, and none is given as a value."], "on_the_method": {"known_error": "None applies, since it gives no value."}}, "run_times": {"this_property": ["The learned potential PET-OMat, first guess at the structure, which DFT may not use (24 atoms): 14 s on 4 vCPUs (AMD EPYC).", "The learned potential PET-OMat, screening and relaxations of candidate slabs, 7 runs: from 1.7 min (at most 128 atoms, 1 face) to 10 min (at most 128 atoms, 12 faces) on 16 vCPUs, summing to 29 min.", "r²SCAN+rVV10 single point, 37 runs: from 11 s (48 atoms, 2 k-points, cell with vacuum) to 13 min (120 atoms, 24 k-points, cell with vacuum) on 16 vCPUs (AMD EPYC), summing to 98 min.", "r²SCAN+rVV10 relaxation in a fixed cell, 7 runs (cell with vacuum): from 70 s (48 atoms, 6 k-points, 7 steps) to 5.7 min (72 atoms, 15 k-points, 6 steps) on 16 vCPUs (AMD EPYC), summing to 17 min.", "r²SCAN+rVV10 single point with band energies, 3 runs (72 atoms, bands at 17 k-points, cell with vacuum): from 3.5 min (6 k-points) to 7.3 min (32 k-points) on 16 vCPUs (AMD EPYC), summing to 15 min.", "r²SCAN+rVV10 single point with band energies (24 atoms, 18 k-points, bands at 1 k-point): 23 s on 4 vCPUs (AMD EPYC).", "HSE06 single point with band energies (24 atoms, 18 k-points, bands at 3 k-points): 47 s on 32 vCPUs (AMD EPYC).", "HSE06 single point, 3 runs (48 atoms, cell with vacuum): from 88 s (2 k-points) to 9.3 min (6 k-points) on 16 vCPUs (AMD EPYC), summing to 12 min.", "Together these used 46 vCPU-hours.", "These runs were for 10 cuts of its faces together."]}}